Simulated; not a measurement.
{"formula": "Cu2GeSe0.733S2.267", "space_group": "Imm2", "property": "random alloy", "of": {"alloy": "Cu2Ge(Se1-xSx)3", "x": 0.756}, "method": {"name": "r²SCAN on a special quasirandom cell of 90 atoms, at 0 K and without the entropy of mixing; the gap is HSE06's without spin–orbit coupling, self-consistent on one k-point, plus what a dense mesh adds in the end members, and with degenerate band edges averaged", "program": "The DFT code, and icet 4.0 for the arrangement", "known_error": "In our tests on 80 compounds of Cu or Ag, HSE06 missed the measured gap by 0.35 eV on average, and was usually too narrow."}, "notes": ["Those differ slightly, which adds to the error of any difference between the runs, and can by itself fail a check.", "A point with no name holds a band edge of an end member, and in the alloy may lie on a valley's slope.", "The distances are means over each shared site's 4 nearest atoms.", "Se is spread evenly over 2 kinds of site, though real atoms may prefer one.", "Coordinates of k are in the reciprocal axes of the conventional cell."], "caution": "Some of these results are doubtful; see the notes after them.", "structure": {"cell": {"a": 3.803, "b": 11.257, "c": 5.341}, "sites": [["Cu", "4d", 0, 0.3329, 0], ["Ge", "2a", 0, 0, 0.0316], [{"Se": 0.244, "S": 0.756}, "2b", 0, 0.5, 0.2581], [{"Se": 0.244, "S": 0.756}, "4d", 0, 0.1683, 0.2581]], "relaxed_in": "r²SCAN", "starting_structure": "one between the relaxed Cu2GeSe3 and Cu2GeS3, both begun in the structure of Cu2GeSe3, which is a calculated one from the Materials Project"}, "values": {"band_gap_eV": 0.5, "band_gap_with_spin_orbit_eV": null, "gap_type": null, "valence_top_at": "Γ", "conduction_bottom_at": "Γ", "gaps_to_the_conduction_edge_at_other_points_eV": {"near k = (0, 1, 0.27)": 0.52, "near k = (0, 0.97, 0.12)": 0.7, "near k = (0, 0.42, 0.02)": 0.77, "near k = (0, 0.76, 0)": 0.79}, "bowing_at_this_x_eV": null, "end_members_gaps_in_this_structure_eV": {"Cu2GeS3": 0.65}, "mixing_energy_meV_per_atom": 4.8, "interaction_parameter_eV_per_shared_site": 0.052, "formation_energy_eV_per_atom": -0.375, "density_g_per_cm3": 4.8, "volume_Å3_per_atom": 19.05, "volume_above_vegards_law_percent": -0.1, "mean_nearest_neighbour_distances_Å": {"Cu–Se": 2.41, "Cu–S": 2.28, "Ge–Se": 2.41, "Ge–S": 2.3}}, "ground_state": {"method": "r²SCAN", "program": "dft", "energy_above_hull_meV_per_atom": 19}, "notes_on_the_results": {"notes": ["The direct and indirect gaps are too close to tell which is the smaller.", "The gap with spin–orbit coupling has no value, since the coupling was calculated in r²SCAN, whose gap is too small here, beside the coupling's strength in these elements, for its change to be carried over safely to HSE06.", "The bowing has no value, since Cu2GeSe3 has no gap in this structure.", "Among measured and predicted phases the hull is of Cu5Ge2S7 (C2), Cu5Ge2Se7 (C2), GeSe2 (P2_1/c) and Ge, and lies 14 meV per atom below the end members in this structure, from which the mixing energy is taken.", "The structure is the supercell's average, in Cu2GeSe3's symmetry, and the atoms lie up to 0.19 Å from its sites. A learned potential took the relaxation's first steps, and DFT finished it.", "The formation energy is relative to fcc Cu, diamond Ge, orthorhombic S₈ and trigonal Se."]}, "run_times": {"this_property": ["r²SCAN single point, 5 runs (6 atoms): from 8 s (243 k-points, light settings) to 31 s (243 k-points, spin-polarised, light settings) on 4 vCPUs, summing to 87 s.", "r²SCAN relaxation (6 atoms, 320 k-points, 6 steps): 25 s on 4 vCPUs (AMD EPYC).", "r²SCAN single point with band energies, 2 runs (6 atoms, 360 k-points): 16 s (bands at 249 k-points) and 23 s (bands at 917 k-points) on 16 vCPUs (AMD EPYC).", "r²SCAN single point with band energies, 4 runs: from 13 s (6 atoms, 15 k-points, bands at 6 k-points) to 16 min (90 atoms, 1 k-point, bands at 12 k-points) on 4 vCPUs, summing to 17 min.", "The learned potential PET-MAD, first guess at the structure, which DFT may not use (6 atoms): 13 s on 4 vCPUs (Intel Xeon).", "r²SCAN single point, 7 runs (6 atoms): from 12 s (120 k-points) to 29 s (960 k-points) on 4 vCPUs (Intel Xeon), summing to 2.1 min.", "r²SCAN relaxation (6 atoms, 360 k-points, 6 steps): 33 s on 4 vCPUs (Intel Xeon).", "r²SCAN relaxation (90 atoms, 2×2×2 k-mesh, 5 steps): 2.5 min on 16 vCPUs (Intel Xeon).", "r²SCAN single point with band energies, 2 runs (6 atoms, 432 k-points): 12 s (bands at 328 k-points) and 24 s (bands at 1,175 k-points) on 16 vCPUs (Intel Xeon).", "r²SCAN single point with band energies (6 atoms, 432 k-points, bands at 12 k-points): 14 s on 4 vCPUs (Intel Xeon).", "The learned potential PET-MAD, relaxations of the shaken end members, with the choice of their supercell (90 atoms): 47 s on 4 vCPUs (Intel Xeon).", "HSE06 single point with band energies (6 atoms, 135 k-points, bands at 6 k-points): 93 s on 16 vCPUs (Intel Xeon).", "HSE06 single point with band energies, 2 runs (6 atoms, bands at 6 k-points): 16 s (135 k-points) and 16 s (15 k-points) on 16 vCPUs (Intel Xeon).", "icet and the learned potential PET-MAD, search for a special quasirandom structure, and its relaxation to start DFT from (90 atoms): 31 s on 4 vCPUs (Intel Xeon).", "r²SCAN+SOC single point with band energies (6 atoms, 15 k-points, bands at 6 k-points): 27 s on 4 vCPUs (Intel Xeon).", "HSE06 single point with unfolded bands, 2 runs (90 atoms, 1 k-point): 17 min (bands at 1 k-point) and 54 min (bands at 5 k-points) on 16 vCPUs (Intel Xeon).", "r²SCAN+SOC single point with band energies (90 atoms, 1 k-point, bands at 1 k-point): 82 s on 16 vCPUs (Intel Xeon).", "Together these used 22 vCPU-hours.", "Its runs, timed or not, include those on its pure end members."]}}